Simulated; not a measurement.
{"material": "CoPtO2", "structure_type": "space group R-3m", "space_group": "R-3m (166)", "method": "Plane-wave PAW DFT, on a perfect, fully ordered crystal. r²SCAN, PBEsol and RPBE each relaxed it at 0 K within its space group, and searched its primitive cell for a lower electronic or magnetic state. Each keeps its own lattice. The main method is r²SCAN, whose lattice and moments any further method takes, with no such search. Spin–orbit coupling is left out unless it's named. The linearised Boltzmann equation was solved with harmonic phonons and their couplings from density-functional perturbation theory. It leaves out thermal expansion, anharmonicity, defects, and scattering by other electrons or by spins. A mean resistivity is that of the mean conductivity. A mean free path is the Fermi surface's ρλ over the resistivity, unless it's weighted by the current.", "lab_check": "This method missed its lab check. At room temperature the main method differed from the measured phonon-limited resistivities of 10 compounds by a factor of 1.6 on average (7 too low). Studies of one compound can differ by 70%. It differed from 16 less certain values, most of which include defects' resistance, by a factor of 1.9 on average (15 too low).", "conventional_cell_by_method": {"r²SCAN": {"a_A": 2.8224, "c_A": 17.7883}, "PBEsol": {"a_A": 2.8094, "c_A": 17.7011}, "RPBE": {"a_A": 2.8807, "c_A": 18.0093}}, "primitive_cell_in_r²SCAN": {"vectors_A": [[1.4112, 0.8147, 5.9294], [-1.4112, 0.8147, 5.9294], [0.0, -1.6295, 5.9294]], "fractional_sites": [["Co", 0.0, 0.0, 0.0], ["Pt", 0.5, 0.5, 0.5], ["O", 0.3877, 0.3877, 0.3877], ["O", 0.6123, 0.6123, 0.6123]]}, "doubts": ["Some of these results are doubtful; see the notes after them."], "by_method": {"r²SCAN": {"resistivity_uohm_cm": {"295 K": {"along a": 2.35, "along c": 5170.0, "mean": 3.52}, "373 K": {"along a": 3.05, "along c": 6670.0, "mean": 4.58}, "673 K": {"along a": 5.75, "along c": 9170.0, "mean": 8.62}}, "at_295_K": {"mean_free_path_nm": {"along a": 62.8, "along c": 65.5}, "current_weighted_mean_free_path_nm": {"along a": 63.8, "along c": 63.2}}, "on_the_0_K_Fermi_surface": {"electron_phonon_coupling": 0.0668, "transport_coupling": {"along a": 0.0732, "along c": 0.0689}, "log_mean_phonon_meV": 16.3, "squared_plasma_energy_eV2": {"along a": 35.0, "along c": 0.0152}}}, "PBEsol": {"resistivity_uohm_cm": {"295 K": {"along a": 2.55, "along c": 2110.0, "mean": 3.83}, "373 K": {"along a": 3.29, "along c": 1840.0, "mean": 4.93}, "673 K": {"along a": 6.21, "along c": 1160.0, "mean": 9.29}}, "at_295_K": {"mean_free_path_nm": {"along a": 53.8, "along c": 28.8}, "current_weighted_mean_free_path_nm": {"along a": 56.6, "along c": 43.5}}, "on_the_0_K_Fermi_surface": {"electron_phonon_coupling": 0.0621, "transport_coupling": {"along a": 0.0644, "along c": 0.0582}, "log_mean_phonon_meV": 16.7, "squared_plasma_energy_eV2": {"along a": 32.0, "along c": 0.0147}}}, "RPBE": {"resistivity_uohm_cm": {"295 K": {"along a": 3.13, "along c": 954.0, "mean": 4.68}, "373 K": {"along a": 4.1, "along c": 939.0, "mean": 6.14}, "673 K": {"along a": 8.1, "along c": 815.0, "mean": 12.1}}, "at_295_K": {"mean_free_path_nm": {"along a": 48.5, "along c": 21.0}, "current_weighted_mean_free_path_nm": {"along a": 50.3, "along c": 28.8}}, "on_the_0_K_Fermi_surface": {"electron_phonon_coupling": 0.0667, "transport_coupling": {"along a": 0.0742, "along c": 0.0619}, "log_mean_phonon_meV": 14.8, "squared_plasma_energy_eV2": {"along a": 27.2, "along c": 0.0376}}}, "r²SCAN with spin–orbit coupling": {"resistivity_uohm_cm": {"295 K": {"along a": 2.2, "along c": 5420.0, "mean": 3.3}, "373 K": {"along a": 2.84, "along c": 6940.0, "mean": 4.26}, "673 K": {"along a": 5.38, "along c": 9510.0, "mean": 8.07}}, "at_295_K": {"mean_free_path_nm": {"along a": 68.4, "along c": 67.8}, "current_weighted_mean_free_path_nm": {"along a": 68.8, "along c": 68.3}}, "on_the_0_K_Fermi_surface": {"electron_phonon_coupling": 0.061, "transport_coupling": {"along a": 0.064, "along c": 0.0617}, "log_mean_phonon_meV": 16.8, "squared_plasma_energy_eV2": {"along a": 32.1, "along c": 0.0129}}}}, "mean_resistivity_at_295_K": {"range_across_methods_as_percent_of_their_mean": 36.0, "over_copper's_in_the_same_functional": {"r²SCAN": 2.12, "PBEsol": 2.36, "RPBE": 2.51, "r²SCAN with spin–orbit coupling": 1.99}}, "convergence_in_r²SCAN_at_295_K": {"meshes": {"electrons": [24, 24, 24], "phonons": [6, 6, 6], "scattering": [24, 24, 24]}, "compared_with": "only a scattering mesh of half the divisions", "largest_change_of_the_resistivity_along_an_axis_percent": -1.6}, "notes_on_the_results": {"doubts": ["In PBEsol a scattering mesh of half the divisions moves a resistivity by over 10%."]}, "run_times": ["r²SCAN relaxation of the crystal, with a search for lower electronic states, in the DFT code (4 atoms): 644 s on 16 vCPUs (Intel Xeon).", "PBEsol relaxation of the crystal, with a search for lower electronic states, in the DFT code (4 atoms): 277 s on 32 vCPUs (Intel Xeon).", "RPBE relaxation of the crystal, with a search for lower electronic states, in the DFT code (4 atoms): 179 s on 32 vCPUs (Intel Xeon).", "r²SCAN phonons and phonon-limited resistivity, in the DFT code, 2 runs (4 atoms): 4,337 to 4,697 s each on 32 vCPUs (AMD EPYC 9755, Intel Xeon).", "PBEsol phonons and phonon-limited resistivity, in the DFT code, 2 runs (4 atoms): 1,137 to 1,635 s each on 32 vCPUs (AMD EPYC, AMD EPYC 9755).", "RPBE phonons and phonon-limited resistivity, in the DFT code, 2 runs (4 atoms): 1,474 to 3,898 s each on 32 vCPUs (AMD EPYC 9755, Intel Xeon).", "phonons and phonon-limited resistivity in the DFT code, with no result as it passed its time limit: 43,204 s on 32 vCPUs (Intel Xeon).", "r²SCAN with spin–orbit coupling phonons and phonon-limited resistivity, in the DFT code (4 atoms): 1,167 s on one H100.", "r²SCAN with spin–orbit coupling phonons and phonon-limited resistivity, in the DFT code (4 atoms): 43,054 s on 32 vCPUs (Intel Xeon)."]}